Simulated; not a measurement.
{"formula": "Ac2ZnMnO6", "space_group": "C2/m", "property": "refractive index and optical absorption", "method": {"name": "r²SCAN+U by independent particles, moved to HSE06's gap, without excitons, local fields, phonons or spin–orbit coupling", "program": "dft", "known_error": "We have no test on magnets, and in our tests on 54 other crystals with direct gaps over 1.2 eV, it missed the refractive index measured below the gap by 3% on average."}, "notes": ["In a magnet one shift for all transitions is crude, and those within an ion's own shell, which colour many such crystals, are missing.", "The onsets share the error of HSE06's gap. In our tests on 44 magnetic insulators of 3d metals, HSE06 missed the measured gap, mostly an edge of absorption, by 0.7 eV on average, and was usually too wide.", "The remaining notes are on the crystal's structure and ground state.", "In our tests on oxides, the gap in r²SCAN with a U missed measured ones by 0.5 eV on average, and was about as often too wide as too narrow.", "r²SCAN+U can choose the wrong magnetic order, or give one to a crystal that really has none."], "structure": {"cell": {"a": 9.667, "b": 5.575, "c": 5.617, "beta": 125.43}, "sites": [["Zn", "2a", 0, 0, 0], ["Mn", "2d", 0, 0.5, 0.5], ["Ac", "4i", 0.2499, 0, 0.7489], ["O", "4i", 0.2597, 0, 0.2183], ["O", "8j", 0.0215, 0.2592, 0.2821]], "relaxed_in": "r²SCAN+U (U = 1.7 eV on Mn)", "starting_structure": "a calculated one from the Alexandria database"}, "values": {"refractive_index_at_long_wavelengths": 2.28, "electronic_permittivity": 5.21, "refractive_index_at_589_nm": 2.38, "refractive_index_at_589_nm_by_polarisation": {"at 39° from a": 2.37, "at 15° from b": 2.38, "along c": 2.39}, "birefringence_at_long_wavelengths": 0.014, "birefringence_at_589_nm": 0.016, "abbe_number": 17, "onset_of_direct_absorption_at_1_per_μm_eV": 3.83, "onset_above_band_gap_eV": 0.68, "onset_of_direct_absorption_at_10_per_μm_eV": 3.9, "direct_absorption_at_589_nm_per_μm": 0, "efficiency_of_an_ideal_solar_cell_0.5_μm_thick_by_direct_absorption_percent": 0.2}, "ground_state": {"method": "r²SCAN+U", "program": "dft", "energy_above_hull_meV_per_atom": 0, "magnetic_order": "antiferromagnetic"}, "notes_on_the_results": {"notes": ["Every transition is moved up by 1.08 eV, which makes the least direct gap 3.57 eV, as in HSE06. The band gap in HSE06 is 3.15 eV, and without phonons nothing is absorbed between the two.", "The transition across r²SCAN+U's least direct gap is forbidden or nearly so: its Kane energy 2|p|²/m is under 0.01 eV. The first transition at that point whose mean Kane energy is 1 eV or more lies 2.49 eV higher.", "The polarisations' onsets lie close together: their spread, from where one reaches 1 per μm to where all do, is 0.03 eV.", "Up to 11 eV, the mean ε₂, smoothed by 0.1 eV, has peaks of 6.7 at 4.1 eV, 5.5 at 6.2 eV and 6.8 at 9.4 eV.", "Sunlight (AM1.5G) offers 1.2 mA/cm² above the band gap of 3.15 eV, of which a film 500 nm thick on a mirror, with no reflection at its front, absorbs 0.1 by direct transitions. With only the radiative loss of a perfect absorber with that gap, a film's efficiency would be 0.2%. With so indirect a gap a real film also absorbs with a phonon's help, as silicon does, and could be far more efficient."]}, "run_times": {"this_property": ["HSE06 single point with band energies (20 atoms, 36 k-points, bands at 9 k-points, spin-polarised): 42 s on 32 vCPUs (AMD EPYC).", "r²SCAN+U single point with independent-particle optics, 2 runs (20 atoms, 192 k-points, spin-polarised): 62 s (1 k-point for the optics, 86 empty bands) and 65 min (114 empty bands, k·p interpolation between the k-points) on 16 vCPUs (AMD EPYC).", "Together these used 18 vCPU-hours."]}}